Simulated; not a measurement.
{"formula": "SrCaZnBi2", "space_group": "Cmc2_1", "property": "orbital make-up of the electronic states", "method": {"name": "r²SCAN+rVV10, with Löwdin's projections of the states", "program": "our DFT code", "known_error": "In our tests on 61 crystals, our DFT code and VASP agreed within 0.05 eV on a centre and 1 point on a share nine times in ten, but another choice of orbitals often changes a share by 10 to 60% of itself, and typically moves a centre by 0.1 eV, or by 0.3 for an early metal's d and 0.7 for a metal's p."}, "notes": ["Our DFT code projects the states on free atoms' orbitals, made orthogonal by Löwdin's method, and our own script averages over energy, so counts and shares are approximate.", "A shell's centre is the mean energy of the middle 80% of its filled states, over all its element's atoms, and its marks are the means around their 10% and 90% points. Its count includes its share of the bonds, so a formally empty shell has one too.", "In our tests against measurement (in arXiv:1505.05245 and arXiv:2007.11150), r²SCAN put the d states of Zn and Cd 1.6 to 3.2 eV too high.", "Energies are from the valence-band top, and states are counted down to −17 eV. A shell may have gaps between its marks, so its centre is a mean and needn't be a level. Weight in a distant band can pull a mark far out, and the centre too.", "The shares of the highest filled and the lowest empty state are means over any states that are degenerate with them. Those within 0.3 eV can differ, since a flatter band nearby can outweigh that state.", "The rest of the states lies in shells that aren't named, such as most elements' outer s, or in no orbital, as between the atoms. Most metals' empty p shells aren't projected on, so their neighbours' counts and shares take in part of that weight.", "The empty d shells of Sr and Ca are projected on for the shares, and not for the counts.", "The d shells of Sr and Ca are wide enough to take in part of the neighbours' states, so their weight in the filled states can be too high.", "These states are calculated without spin–orbit coupling, which would split Bi 6p, and could mix or swap the make-up of the band edges.", "The remaining notes are on the crystal's structure and ground state.", "Without spin–orbit coupling, the gap in r²SCAN+rVV10 of a compound of Pb, Bi or Po can be far wider than the real one, as it is in PbTe and Bi₂Te₃.", "With spin–orbit coupling a gap in r²SCAN+rVV10 is usually too narrow, so it needn't be nearer the real one than the gap without."], "values": {"filled_shells": {"Zn 3d": {"electrons_per_atom": 10.0, "centre_eV": -7.64, "lower_mark_eV": -7.7, "upper_mark_eV": -7.6}, "Bi 6s": {"electrons_per_atom": 1.8, "centre_eV": -10.96, "lower_mark_eV": -11.3, "upper_mark_eV": -8.9}, "Bi 6p": {"electrons_per_atom": 4.8, "centre_eV": -2.21, "lower_mark_eV": -4.3, "upper_mark_eV": -1.1}}, "shares_within_0.3_eV_of_the_valence_band_top_percent": {"Bi 6p": 81, "Ca 3d": 7, "Sr 4d": 6, "Zn 3d": 1, "the rest": 4}, "shares_within_0.3_eV_of_the_conduction_band_bottom_percent": {"Ca 3d": 27, "Sr 4d": 25, "Bi 6p": 18, "Bi 6s": 2, "the rest": 28}, "shares_of_the_highest_filled_state_percent": {"Bi 6p": 75, "Ca 3d": 12, "Sr 4d": 3, "Bi 6s": 1, "Zn 3d": 1, "the rest": 8}, "shares_of_the_lowest_empty_state_percent": {"Sr 4d": 31, "Ca 3d": 29, "Bi 6p": 12, "Bi 6s": 1, "the rest": 26}}, "structure": {"cell": {"a": 4.693, "b": 17.901, "c": 7.327}, "sites": [["Sr", "4a", 0, 0.2024, 0], ["Ca", "4a", 0, 0.0142, 0.2841], ["Zn", "4a", 0, 0.4105, 0.124], ["Bi", "4a", 0, 0.1637, 0.5214], ["Bi", "4a", 0, 0.4341, 0.5093]], "relaxed_in": "r²SCAN+rVV10", "starting_structure": "a calculated one, made by putting other elements into a structure from the Materials Project or the Crystallography Open Database and relaxing it with the learned potential PET-OMat"}, "ground_state": {"method": "r²SCAN+rVV10", "program": "our DFT code", "energy_above_hull_meV_per_atom": 0, "magnetic_order": "none"}, "run_times": {"this_property": ["Our DFT code, r²SCAN+rVV10 single point with density of states, 2 runs (10 atoms, 196 k-points, 1,152-point k-mesh for the density of states): 74 to 94 s each on 16 vCPUs (AMD EPYC).", "Of these, the runs added for the analysis of the shells (methods run: r²SCAN+rVV10) used 25 vCPU-minutes.", "Of these, the runs added for the analysis of the band edges (methods run: r²SCAN+rVV10) used 20 vCPU-minutes.", "A calculation may also rest on runs that weren't added for it."]}}